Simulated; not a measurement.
{"formula": "YNiC2", "space_group": "Amm2", "property": "sound speeds, the Debye temperature, and rough estimates of the thermal conductivity", "method": {"name": "Christoffel's equation for sound, starting from the crystal as relaxed in RPBE", "program": "dft", "run_in": "RPBE", "by_quantity": ["Debye temperature, longitudinal speed of sound, transverse speed of sound: RPBE, from the elastic constants"], "in_general": "The elastic constants, from strained cells in the ground state's own method, give the speeds and the Debye temperature. Cahill's model gives the conductivity of a glass, and Slack's formula a rough one for the crystal, with no scattering calculated and the anharmonicity guessed from Poisson's ratio. In our test on 51 measured crystals, with r²SCAN's elastic constants, Slack's was typically off by a factor of 2.6, either way. The ground state's own program gives the stresses. Our own scripts fit the elastic constants to them, and apply the published formulas."}, "structure": {"cell": {"a": 3.647, "b": 4.544, "c": 6.05}, "sites": [["Y", "2a", 0, 0, 0], ["Ni", "2b", 0.5, 0, 0.3884], ["C", "4e", 0.5, 0.1513, 0.7002]], "relaxed_in": "RPBE", "starting_structure": "a calculated one from the Materials Project"}, "values": {"longitudinal_sound_speed_of_a_polycrystal_in_km/s": 6.82, "shear_sound_speed_of_a_polycrystal_in_km/s": 3.98, "Debye_mean_of_the_sound_speeds_in_km/s": 4.37, "highest_sound_speed_in_any_direction_in_km/s": 7.97, "lowest_sound_speed_in_any_direction_in_km/s": 3.58, "acoustic_impedance_of_a_polycrystal_in_MRayl": 38.8, "Debye_temperature_from_the_elastic_constants_in_K": 561, "least_lattice_thermal_conductivity_at_300_K_by_Cahill's_model_in_W/(m_K)": 1.24, "lattice_thermal_conductivity_at_300_K_by_Slack's_formula_in_W/(m_K)": null}, "notes_on_the_results": {"notes": ["Sound, from the elastic constants by the DFT code's RPBE: in a polycrystal 6.82 km/s lengthwise and 3.98 in shear, from a bulk modulus of 145 GPa, a shear modulus of 90.0 GPa and a density of 5.69 g/cm³. Its acoustic impedance is 38.8 MRayl.", "The three waves' speeds in km/s are 5.83, 3.75 and 3.58 along a; 7.92, 4.57 and 3.58 along b; 7.17, 4.57 and 3.75 along c. Over all directions they range from 3.58 to 7.97.", "Debye temperature: 561 K, from a mean speed of 4.37 km/s, which is over the single crystal's directions and weights the slowest waves most.", "Cahill's model gives 1.24 W/(m K) at 300 K for the conductivity that its lattice would have as a glass, which is roughly the least that it could have.", "In RPBE it is a metal, whose electrons carry and scatter heat, so Slack's estimate is left out."]}, "run_times": {"this_calculation": ["RPBE relaxation in a fixed cell for the elastic constants, 6 runs (4 atoms, 20×20×20 k-mesh): from 54 s (5 steps) to 2.8 min (6 steps) on 16 vCPUs, summing to 8.8 min."]}}